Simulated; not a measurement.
{"formula": "CuBSe2", "space_group": "I-42d", "property": "point defect", "of": {"defect": "interstitial Se"}, "method": {"name": "r²SCAN supercell at one k-point, searched from several starting structures in PBEsol, corrected for its size, and set against HSE06's band edges", "program": "VASP 6.6.1, with our DFT code for the band edges and the permittivity, and pydefect 0.10.1 for the correction", "known_error": "This sort of defect wasn't checked systematically, but donors' levels deeper than 0.1 eV were 0.4 eV from measured ones on average, and anion vacancies' 0.6 eV; formation energies were 0.5 eV off for Schottky and Frenkel pairs, nearly all in halides, and a like calculation of neutral oxygen vacancies was 0.8 eV off."}, "notes": ["The remaining notes are on the crystal's structure and ground state.", "r²SCAN puts Cu's and Ag's filled d levels too high, so such a compound's gap is typically 0.6 to 1.1 eV too narrow, and can close."], "caution": "Some of these results are doubtful; see the notes after them.", "values": {"host_band_gap_eV": 2.39, "stable_charges": [1, 0, -2], "transition_levels": [{"charges": "+1/0", "above_valence_band_eV": 0.07, "below_conduction_band_eV": 2.33}, {"charges": "0/-2", "above_valence_band_eV": 2.06, "below_conduction_band_eV": 0.34}], "formation_energy_with_fermi_level_at_valence_band_top_eV": {"+1": 3.48, "0": 3.55, "-1": 5.95, "-2": 7.66}, "formation_energy_with_fermi_level_in_mid_gap_eV": 3.55, "growth_for_these_energies": {"favours_the_defect": "most", "chemical_potentials_from_elements_at_0_K_eV": {"Se": -0.11}, "in_equilibrium_with": ["the phases into which the crystal would decompose, in its place", "solid Cu₃BSe₄ from Alexandria", "solid BSe₂ from the Materials Project"]}, "opposite_growth": {"chemical_potentials_from_elements_at_0_K_eV": {"Se": -0.31}, "in_equilibrium_with": ["the phases into which the crystal would decompose, in its place", "solid Cu₃BSe₄ from Alexandria", "solid B₇Se₃ from our own calculations"], "adds_to_formation_energy_eV": 0.2}, "unpaired_electrons": {"+1": 1, "0": 0, "-2": 0}, "capture_of_a_carrier": {"charge_before": -2, "captures": "hole", "zero_phonon_line_eV": 1.71, "relaxation_energy_eV": 0.24, "mean_phonon_energy_meV": null, "huang_rhys_factor": null, "classical_barrier_to_nonradiative_capture_eV": null, "emission_peak_if_radiative_eV": 1.47, "emission_width_at_300_K_eV": 0.27}}, "structure": {"cell": {"a": 5.287, "c": 9.67}, "sites": [["Cu", "4a", 0, 0, 0], ["B", "4b", 0, 0, 0.5], ["Se", "8d", 0.2963, 0.25, 0.125]], "relaxed_in": "r²SCAN", "starting_structure": "a calculated one from the Materials Project"}, "ground_state": {"method": "r²SCAN", "program": "our DFT code", "energy_above_hull_meV_per_atom": 42, "magnetic_order": "none"}, "notes_on_the_results": {"notes": ["Charges from +2 to −2 were calculated, in a supercell of 48 atoms whose images lie 9.7 Å apart. There, at one mean-value k-point, away from Γ, VASP relaxed 16 defect structures with PBEsol, and then, with r²SCAN, the best at each charge that the defect held. A relaxation stops, often at its first step in the second functional, once it is predicted to gain under 4 meV more in the first or 8 meV in the second, and that gain is counted. One that runs out of steps may have up to 50 meV left. The size correction (after Kumagai and Oba) uses a static permittivity of 9.9.", "Aligned by the mean electrostatic potential, HSE06's valence-band top lies 0.58 eV below r²SCAN's, and its conduction-band bottom 0.10 eV above r²SCAN's, whose gap is 1.72 eV with the supercell's settings. Unless it is said below, a deep level stays put while those edges move, so its depth changes by that edge's shift.", "The level (0/−2) takes more than one electron at once (negative U), and there the charge −1 lies 0.35 eV higher.", "At a charge of −2, it has 2 B at 2.03 Å and 2 Cu at 2.35 to 2.71 Å, and one Se atom has moved 1.3 Å away from it. At a charge of 0, it has 1 B at 1.98 Å, 1 Se at 2.26 Å and 2 Cu at 2.53 to 2.58 Å, and one Se atom has moved 0.9 Å away from it. At a charge of +1, with one unpaired electron and 45% of the atoms' spin on two Se and one Cu, it has 1 B at 1.95 Å, 1 Se at 2.31 Å and 2 Cu at 2.50 to 2.75 Å, and one Se atom has moved 1.0 Å away from it.", "These energies put the crystal 42 meV per atom above its competing phases of other formulas, so it is taken as level with them, which narrows the chemical potentials' range or fixes them. From its element at 0 K, whatever else that would form, it costs 0.11 eV less.", "At a charge of −2 the defect can capture a hole from the valence-band top, which frees 1.71 eV. The atoms then rearrange, by 46.9 amu^½ Å in mass-weighted distance, and give 0.24 eV to phonons, so the emission peaks at 1.47 eV. An atom moves by 1.5 Å or more, so that distance is too long if a like site lies nearer. By the forces that set off that motion, the phonons' mean energy is 23 meV, and so the Huang–Rhys factor is 11. That makes the band 0.17 eV wide at half its height in the cold, and 0.27 eV at 300 K. The two states' parabolas cross 2.2 eV up, which is the classical barrier to capture without light. Any error in HSE06's gap passes into these energies. This capture is at the level (−1/−2), 1.71 eV above the valence-band top and 0.68 eV below the conduction-band bottom. That isn't among the levels above, since the state at a charge of −1 misses being stable by 0.35 eV where it comes nearest. In that state, with one unpaired electron and 49% of the atoms' spin on two Se, it has 1 B at 1.96 Å and 2 Cu at 2.42 to 2.47 Å, and one Se atom has moved 1.0 Å away from it. One pair of parabolas doesn't describe so long a move, so the phonons' energy, the Huang–Rhys factor and the barrier can't be trusted. In our tests in GaN, this method's emission peaks were 0.15 to 0.9 eV too low.", "These numbers aren't settled, and are only for information. With the Fermi level at the valence-band top, the formation energy came out at 3.53 eV at a charge of +2.", "The level (+1/0) lies inside r²SCAN's own valence band, and would leave the gap if it moved with that edge to HSE06's. The level (+1/0) lies so near the valence-band top that the charge +1 may not be stable. Each charge's spin was chosen in PBEsol, at a k-point that splits degenerate levels, so a higher one may be the true one. Only its likeliest places were calculated, so a lower one may have been missed. Only the nearest neighbours are listed, so longer bonds may be left out."]}, "run_times": {"this_property": ["Our DFT code, r²SCAN single point (8 atoms, 75 k-points): 4 s on 4 vCPUs (AMD EPYC).", "Our DFT code, HSE06 single point with band energies (8 atoms, 75 k-points, bands at 2 k-points): 17 s on 16 vCPUs (AMD EPYC).", "Our DFT code, r²SCAN single point with band energies (8 atoms, 147 k-points, bands at 4 k-points): 13 s on 4 vCPUs (AMD EPYC).", "Our DFT code, r²SCAN DFPT Γ-point phonons, permittivity and Born charges with their ground state (8 atoms, 5×5×5 k-mesh, 5×5×5 k-mesh for the density and further k-points of its own for the field's response): 31 s on 16 vCPUs (Intel Xeon).", "pydefect, finite-size charge corrections, 17 runs: 2 to 3 s each on 4 vCPUs, summing to 38 s.", "Its runs, timed or not, include those on the perfect crystal, and any on an element, but not those behind its hull of competing phases."]}}